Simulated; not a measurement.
{"formula": "Tl2BeI4", "space_group": "P2_1", "property": "relaxed structure and formation energy", "method": {"name": "r²SCAN+rVV10", "program": "our DFT code"}, "notes": ["A learned potential took the relaxation's first steps, and DFT finished it. No distortion of lower symmetry was looked for, except any that an order of spins or orbitals brings, so the crystal may be unstable against one.", "The values with spin–orbit coupling rest on a further run, with no atom moved. All the others leave it out. In our tests on six compounds, our DFT code and VASP differed by 0.01 eV per atom on average in the coupling's effect on the formation energy.", "The hull is built from a list of measured and predicted phases of these elements, in the same method. Most of those were relaxed by a learned potential and then loosely by DFT, which in a few left the potential's cell as it was.", "Without spin–orbit coupling, which lowers free atoms of Tl, Pb, Bi and Po, the cohesive energy is too high.", "A label such as Tl1 counts that element's sites, in the structure's order.", "The formation energy is relative to hcp Tl, hcp Be and solid I₂.", "Our list of phases has no other structure of this formula, so none was compared.", "Without spin–orbit coupling, the gap in r²SCAN+rVV10 of a halide of Tl or Pb is typically about 10% too narrow.", "With spin–orbit coupling a gap in r²SCAN+rVV10 is usually too narrow, so it needn't be nearer the real one than the gap without."], "values": {"formation_energy_eV_per_atom": -0.705, "energy_above_hull_meV_per_atom": 0, "cohesive_energy_eV_per_atom": 2.76, "band_gap_eV": 3.21, "gap_is_direct": false, "least_direct_gap_eV": 3.35, "density_g_per_cm3": 6.01, "volume_Å3_per_atom": 36.51, "magnetic_order": "none", "formation_energy_with_spin_orbit_eV_per_atom": -0.645, "band_gap_with_spin_orbit_eV": 2.65, "least_direct_gap_with_spin_orbit_eV": 2.74, "dimensions_of_bonding": 3, "is_polar": true, "nearest_neighbours_Å": {"Be–I": 2.41, "Tl–I": 3.4}, "neighbours": {"Tl1": "8 I at 3.40 to 3.88 Å and 1 Be at 3.81 Å [1 more I at 4.29 Å]", "Tl2": "7 I at 3.46 to 3.69 Å [1 more I at 4.21 Å]", "Be": "4 I (2 at 2.41, 1 at 2.42 and 1 at 2.44 Å) [BeI₄ tetrahedron, angles 106 to 113°]", "I1, I2 and I3": "1 Be at 2.41 to 2.44 Å and 4 Tl at 3.46 to 3.88 Å", "I4": "1 Be at 2.41 Å and 3 Tl (1 at 3.40, 1 at 3.60 and 1 at 3.69 Å)"}, "lowest_mixture_of_other_formulas": [{"formula": "TlI", "space_group": "Cmcm", "share_of_atoms": 0.571, "formation_energy_eV_per_atom": -0.724, "structure_is_from": "the Materials Project"}, {"formula": "BeI2", "space_group": "I4_1/acd", "share_of_atoms": 0.429, "formation_energy_eV_per_atom": -0.65, "structure_is_from": "the Materials Project"}], "energy_above_that_mixture_meV_per_atom": -13}, "structure": {"cell": {"a": 7.216, "b": 7.7, "c": 9.766, "beta": 109.61}, "sites": [["Tl", "2a", 0.1977, 0.0055, 0.0365], ["Tl", "2a", 0.2918, 1, 0.5884], ["Be", "2a", 0.1965, 0.5279, 0.7838], ["I", "2a", 0.0296, 0.2694, 0.2862], ["I", "2a", -0.0052, 0.2711, 0.7232], ["I", "2a", 0.3659, 0.5411, 0.0454], ["I", "2a", 0.4182, 0.5347, 0.6464]], "relaxed_in": "r²SCAN+rVV10", "before_relaxation": {"source": "a guess, made by putting other elements into another crystal's structure, and relaxing or resizing it with learned potentials", "space_group": "P2_1", "cell": {"a": 7.678, "b": 8.038, "c": 9.393, "beta": 108.02}, "sites": [["Tl", "2a", 0.2252, 0, 0.05], ["Tl", "2a", 0.2687, 0.9888, 0.5713], ["Be", "2a", 0.2073, 0.5373, 0.7924], ["I", "2a", 0.016, 0.2631, 0.2729], ["I", "2a", 0.0306, 0.2816, 0.7416], ["I", "2a", 0.3777, 0.56, 0.0559], ["I", "2a", 0.4027, 0.5555, 0.6335]]}}, "notes_on_the_results": {"notes": ["Through its 8 I, Tl1 shares faces with 4 Tl and 1 Be, edges with 2 Be, and corners with 11 Tl and 1 Be. Through its 7 I, Tl2 shares faces with 2 Tl, edges with 2 Tl and 2 Be, and corners with 9 Tl and 3 Be. Through its 4 I, Be shares a face with 1 Tl, edges with 4 Tl, and corners with 4 Tl.", "No moments survive from a start with parallel spins.", "The band gap is indirect, from a point near k = (0.22, 0.07, 0.33) to the zone-boundary point k = (0.5, 0, −0.5). The least direct gap lies at a point near k = (0.47, 0, 0.08). Here k is in the reciprocal axes of the conventional cell."], "on_the_method": {"known_error": "On compounds with a large volume per atom in our tests, it missed measured formation enthalpies by 0.06 eV per atom and volumes by 1.7% on average. Its competing phases and elements may have used any of our builds. Put on one zero, their energies agreed within 0.13 meV per atom in nine of ten, but about one magnetic run in fifty ended in another state."}}, "run_times": {"relaxation_and_ground_state": ["The learned potential PET-MAD, first guess at the structure, which DFT may not use (14 atoms): 11 s on 4 vCPUs (AMD EPYC).", "Our DFT code, r²SCAN+rVV10 single point (14 atoms, 3×3×3 k-mesh, spin-polarised): 18 s on 16 vCPUs (Intel Xeon).", "Our DFT code, r²SCAN+rVV10 single point (14 atoms, 18 k-points): 16 s on 4 vCPUs (Intel Xeon).", "Our DFT code, r²SCAN+rVV10 relaxation, 3 runs (14 atoms): from 8 s (24 k-points, 4 steps) to 15 s (72 k-points, 2 steps) on 16 vCPUs, summing to 36 s.", "Our DFT code, r²SCAN+rVV10 single point with band energies, 3 runs (14 atoms, 24 k-points): from 18 s (bands at 44 k-points) to 36 s (bands at 70 k-points) on 16 vCPUs (Intel Xeon), summing to 90 s.", "Our DFT code, r²SCAN+rVV10+SOC single point with band energies, 2 runs (14 atoms, 18 k-points): 35 s (with a search for the band edges over many further k-points) and 44 s (bands at 14 k-points) on 16 vCPUs (Intel Xeon).", "Together these used 61 vCPU-minutes."]}}